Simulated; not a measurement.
{"formula": "Li2O2", "space_group": "C2/m", "property": "point defect", "of": {"defect": "interstitial H"}, "method": {"name": "r²SCAN supercell at one k-point, searched from several starting structures in PBEsol, corrected for its size, and set against HSE06's band edges", "program": "VASP 6.6.1, with our DFT code for the band edges and the permittivity, and pydefect 0.10.1 for the correction", "known_error": "Hydrogen's levels were 0.07 eV from measured ones on average in eight semiconductors, though in wide gaps it came out deep where a shallow state is also seen, and localised holes were up to 0.8 eV too deep; formation energies were 0.5 eV off for Schottky and Frenkel pairs, nearly all in halides, and a like calculation of neutral oxygen vacancies was 0.8 eV off."}, "notes": ["Charges from +1 to −1 were calculated, in a supercell of 96 atoms whose images lie 10.4 Å apart. There, at one mean-value k-point, away from Γ, VASP relaxed nine defect structures with PBEsol, and then, with r²SCAN, the best at each charge that the defect held. A relaxation stops, often at its first step in the second functional, once it is predicted to gain under 4 meV more in the first or 8 meV in the second, and that gain is counted. One that runs out of steps may have up to 50 meV left. The size correction (after Kumagai and Oba) uses a static permittivity of 4.3 to 10.1 by axis.", "The remaining notes are on the crystal's structure and ground state.", "The gap in r²SCAN is typically 20 to 30% too narrow, by our tests."], "caution": "Some of these results are doubtful; see the notes after them.", "structure": {"cell": {"a": 5.631, "b": 3.473, "c": 3.885, "beta": 112.48}, "sites": [["Li", "4i", 0.2167, 0, 0.2509], ["O", "4i", 0.1133, 0, 0.6837]], "relaxed_in": "r²SCAN", "starting_structure": "a calculated one from the Alexandria database"}, "values": {"host_band_gap_eV": 4.9, "stable_charges": [0, -1], "further_charges_may_be_stable": true, "transition_levels": [{"charges": "0/-1", "above_valence_band_eV": 2.21, "below_conduction_band_eV": 2.69, "kind": "hole localised at the defect"}], "formation_energy_with_fermi_level_at_valence_band_top_eV": {"+1": 1.0, "0": 0.89, "-1": 3.1}, "formation_energy_with_fermi_level_in_mid_gap_eV": 0.65, "growth_for_these_energies": {"chemical_potentials_from_elements_at_0_K_eV": {"H": -1.92}, "in_equilibrium_with": ["solid Li₂O from the Materials Project", "solid LiOH from the Materials Project"]}, "unpaired_electrons": {"0": 1, "-1": 0}, "capture_of_a_carrier": {"charge_before": 0, "captures": "electron", "zero_phonon_line_eV": 2.69, "relaxation_energy_eV": 1.15, "mean_phonon_energy_meV": 95, "huang_rhys_factor": 12.0, "classical_barrier_to_nonradiative_capture_eV": 0.52, "emission_peak_if_radiative_eV": 1.54, "emission_width_at_300_K_eV": 0.8}}, "ground_state": {"method": "r²SCAN", "program": "our DFT code", "energy_above_hull_meV_per_atom": 22, "magnetic_order": "none"}, "notes_on_the_results": {"notes": ["Aligned by the mean electrostatic potential, HSE06's valence-band top lies 0.94 eV below r²SCAN's, and its conduction-band bottom 0.71 eV above r²SCAN's, whose gap is 3.25 eV with the supercell's settings. Unless it is said below, a deep level stays put while those edges move, so its depth changes by that edge's shift.", "At the level (0/−1) the hole is localised on and around one O (one with 1 H and 5 Li neighbours). Its energy is taken from the orbital that it empties, in the distorted cell with that orbital filled, since r²SCAN would spread it out, and moves with the valence-band top from r²SCAN to HSE06. It isn't known whether the defect can turn positive, since no starting structure put a second hole into the first one's distortion.", "At a charge of −1, it has 2 O at 1.15 Å. At a charge of 0 the defect has the localised hole. 42% of its orbital is on one O, with 41% on another O nearby. The first O's bond to H, of 1.15 Å, hardly changes, and its 5 bonds to Li, of 1.80 to 2.09 Å, change by between −0.01 and +0.14 Å.", "At a charge of +1 it or the atoms near it can rearrange, but the best such structure that was found misses being stable by 0.11 eV where it comes nearest: it has 1 O at 0.99 Å.", "By these energies the crystal can't form from O₂ at 1000 K and 1 bar (−1.10 eV for O), so the growth that needs the least of that gas is taken, whether or not it is the best. From H₂ gas at 1000 K and 1 bar, whatever else that would form, H⁺ costs −0.21 eV with the Fermi level at the valence-band top.", "At a charge of 0 the defect can capture an electron from the conduction-band bottom, which frees 2.69 eV. The atoms then move, by 1.3 amu^½ Å in mass-weighted distance, and give 1.15 eV to phonons, so the emission peaks at 1.54 eV. Of that relaxation, 0.43 eV is the correction for the cell's size, mostly for the ions' polarisation beyond it. The motion and its forces are only those within the cell. By the forces that set off that motion, the phonons' mean energy is 95 meV, and so the Huang–Rhys factor is 12. That makes the band 0.78 eV wide at half its height in the cold, and 0.80 eV at 300 K. The two states' parabolas cross 0.52 eV up, which is the classical barrier to capture without light. Any error in HSE06's gap passes into these energies. Stiff modes rule the phonons' mean energy, so the Huang–Rhys factor is a lower bound. The electron is taken from its band's edge, though by this method it first traps itself in this crystal, by 2.15 eV, which would lower the zero-phonon line by as much. In our tests in GaN, this method's emission peaks were 0.15 to 0.9 eV too low.", "By this method a hole also traps itself in the perfect crystal, by 0.99 eV, so no more than the rest of its depth binds it to the defect.", "Steam and hydrogen's other gaseous compounds are counted only as solids at 0 K, so in a crystal that hydrogen reduces easily the true formation energy is higher. With the Fermi level less than 1.80 eV below the conduction-band bottom its energy is below zero, so it would form until it had pushed the Fermi level back.", "Only the nearest neighbours are listed, so longer bonds may be left out. HSE06 often makes so wide a gap too narrow, by a few tenths of an eV or, in the widest, by over 2 eV, so levels may lie further from one edge or both than is given, and one just inside the true gap may be missed. The edges' error also passes into the formation energies of charged states, and of those with a shallow or localised carrier.", "The remaining notes are on the crystal's structure and ground state.", "The crystal lies 22 meV per atom above another structure of this formula, one from the Materials Project in space group P6_3/mmc."]}, "run_times": {"this_property": ["Our DFT code, r²SCAN single point (4 atoms, 245 k-points): 5 s on 4 vCPUs (AMD EPYC).", "Our DFT code, HSE06 single point with band energies (4 atoms, 144 k-points, bands at 2 k-points): 8 s on 16 vCPUs (AMD EPYC).", "Our DFT code, r²SCAN single point with band energies (4 atoms, 567 k-points, bands at 4 k-points): 6 s on 4 vCPUs (AMD EPYC).", "Our DFT code, r²SCAN DFPT Γ-point phonons, permittivity and Born charges with their ground state (4 atoms, 245 k-points, further k-points of its own for the field's response): 15 s on 4 vCPUs (AMD EPYC).", "pydefect, finite-size charge corrections, 22 runs: 2 to 5 s each on 4 vCPUs, summing to 60 s.", "Its runs, timed or not, include those on the perfect crystal, and any on an element, but not those behind its hull of competing phases."]}}